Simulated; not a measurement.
{"formula": "BaY2O4", "space_group": "Pnma", "property": "lattice thermal conductivity", "of": {"temperature_K": 300}, "method": {"name": "the phonons' Boltzmann equation with three-phonon, four-phonon and isotope scattering, and wave-like tunnelling between branches, on forces from r²SCAN", "program": "The DFT code, phono3py 4.13 and FourPhonon 1.3, with our own scripts for the force constants", "known_error": "In our test of r²SCAN near 300 K on 44 crystals that are bonded in three dimensions, it lay typically 13% above single crystals' measured values and 50% above polycrystals', and one in ten was off by a factor of 2."}, "notes": ["The crystal is taken as perfectly ordered, and any mixing of its elements on one kind of site, as in a solid solution, would usually lower the conductivity, and greatly if their masses differ widely.", "The conductivity is a mean over directions, for the perfect lattice as it is at 0 K, whether or not that survives to this temperature.", "The force constants were fitted to the forces in 50 randomly displaced supercells, with Born charges found by perturbation theory with r²SCAN.", "The strongest bonds set the cubic forces' share, which says little of a loosely held atom.", "The carriers' medians are weighted by the heat that each mode carries, and that of the free path needn't be the product of the other two. These medians follow whichever modes still carry the heat, so more scattering can raise them.", "The carriers' speed along a direction is only its part that way, and the figures that name no direction are of the mean.", "Branches are counted from the lowest at each wavevector.", "The phonons' mesh has 195 wavevectors, and a listed mode's share of the heat is that of all its equivalent wavevectors together. The modes nearest Γ also stand for the longer waves that the mesh misses, so their shares, and those of the lowest frequencies, depend on the mesh.", "Tunnelling between branches is in the conductivity, and is left out of the shares of the heat and of the medians. Tunnelling isn't calculated again for any figure in grains, with one isotope or without four-phonon scattering.", "The grains' walls are taken to scatter every phonon.", "Wavevectors q are in the reciprocal axes of the conventional cell.", "The remaining notes are on the crystal's structure and ground state.", "The gap in r²SCAN is typically 20 to 30% too narrow, by our tests."], "caution": "The crystal's structure or ground state is in some doubt; see the notes after the results.", "structure": {"cell": {"a": 10.412, "b": 3.455, "c": 12.126}, "sites": [["Ba", "4c", 0.2468, 0.25, 0.149], ["Y", "4c", 0.0736, 0.25, 0.3888], ["Y", "4c", 0.078, 0.25, 0.8911], ["O", "4c", 0.0709, 0.25, 0.5742], ["O", "4c", 0.2906, 0.25, 0.8406], ["O", "4c", 0.384, 0.25, 0.5183], ["O", "4c", 0.4814, 0.25, 0.283]], "relaxed_in": "r²SCAN", "starting_structure": "a calculated one from the Materials Project"}, "values": {"conductivity_W_per_m_K": 5.3, "conductivity_by_axis_W_per_m_K": {"a": 4.0, "b": 8.6, "c": 3.3}, "isotopically_pure_conductivity_W_per_m_K": 5.3, "conductivity_in_100_nm_grains_W_per_m_K": 3.7, "lattice_thermal_diffusivity_mm2_per_s": 2.3, "isochoric_heat_capacity_MJ_per_m3_K": 2.26, "heat_carriers": {"median_free_path_nm": 32, "median_speed_km_per_s": 2.8, "median_lifetime_ps": 10, "percent_of_heat_capacity_that_carries_half_the_heat": 0.92}, "heat_carriers_along_the_best_direction": {"median_speed_km_per_s": 2.1, "median_lifetime_ps": 5.5, "percent_of_heat_capacity_that_carries_half_the_heat": 2.4}, "heat_carriers_along_the_worst_direction": {"median_speed_km_per_s": 2.4, "median_lifetime_ps": 23, "percent_of_heat_capacity_that_carries_half_the_heat": 0.16}, "frequency_below_which_heat_is_carried_cm-1": {"50%": 61, "90%": 167}, "percent_of_heat_by_frequency_cm-1": {"0 to 25": 8, "25 to 50": 30, "50 to 75": 20, "75 to 100": 10, "100 to 125": 9, "125 to 150": 8, "150 to 175": 5, "175 to 200": 2, "200 to 225": 2, "over 225": 5}, "percent_of_heat_by_branch": {"1": 17, "2": 23, "3": 11, "4": 4, "5": 2, "6": 2, "7 to 84": 41}, "modes_that_carry_the_most_heat": [{"branch": 3, "at": "q = (0, 1/13, 0)", "equivalent_wavevectors": 2, "frequency_cm-1": 49, "speed_km_per_s": 6.0, "lifetime_ps": 29, "percent_of_heat": 3.6}, {"branch": 2, "at": "q = (1/5, 1/13, 1/3)", "equivalent_wavevectors": 8, "frequency_cm-1": 47, "speed_km_per_s": 3.2, "lifetime_ps": 25, "percent_of_heat": 3.1}, {"branch": 2, "at": "q = (1/5, 0, 0)", "equivalent_wavevectors": 2, "frequency_cm-1": 21, "speed_km_per_s": 3.2, "lifetime_ps": 91, "percent_of_heat": 2.6}, {"branch": 2, "at": "q = (0, 1/13, 1/3)", "equivalent_wavevectors": 4, "frequency_cm-1": 41, "speed_km_per_s": 3.2, "lifetime_ps": 36, "percent_of_heat": 2.5}, {"branch": 3, "at": "q = (1/5, 0, 0)", "equivalent_wavevectors": 2, "frequency_cm-1": 36, "speed_km_per_s": 5.6, "lifetime_ps": 28, "percent_of_heat": 2.5}, {"branch": 3, "at": "q = (1/5, 1/13, 0)", "equivalent_wavevectors": 4, "frequency_cm-1": 57, "speed_km_per_s": 5.3, "lifetime_ps": 15, "percent_of_heat": 2.4}, {"branch": 2, "at": "q = (1/5, 1/13, 0)", "equivalent_wavevectors": 4, "frequency_cm-1": 35, "speed_km_per_s": 3.5, "lifetime_ps": 35, "percent_of_heat": 2.4}, {"branch": 2, "at": "q = (0, 0, 1/3)", "equivalent_wavevectors": 2, "frequency_cm-1": 30, "speed_km_per_s": 3.2, "lifetime_ps": 51, "percent_of_heat": 2.4}], "heat_capacity_weighted_anharmonic_linewidth_percent_of_frequency": 2.1, "cubic_forces_at_classical_thermal_displacements_percent_of_harmonic": 15, "four_phonon_percent_of_heat_carrying_phonons_scattering": 5, "tunnelling_percent_of_conductivity": 7}, "measured": ["Measured: thermal conductivity 3.1 W/(m K) (orthorhombic, 298 K).", "Measured: thermal conductivity 3.9 W/(m K) (polycrystal, 88% dense, 298 K, laser flash with Neumann-Kopp heat capacity)."], "ground_state": {"method": "r²SCAN", "program": "dft", "energy_above_hull_meV_per_atom": 0, "magnetic_order": "none"}, "notes_on_the_results": {"notes": ["The conductivity would be 5% higher without four-phonon scattering, and 1% lower in the relaxation-time approximation.", "Our own correction for the longest sound waves, which phono3py's mesh samples poorly, gives 14% of the conductivity.", "A separate calculation of its harmonic spectrum, by frozen waves, found no imaginary mode at its own wavevectors.", "The remaining notes are on the crystal's structure and ground state.", "Learned potentials relaxed some other structures of this formula and put them higher, and DFT didn't calculate them, so one may still be lower."]}, "run_times": {"this_property": ["Drawing of randomly displaced supercells: 2 s on 4 vCPUs (AMD EPYC).", "r²SCAN single point, 54 runs: from 13 s (84 atoms, 4 k-points) to 62 s (140 atoms, 2 k-points) on 16 vCPUs, summing to 24 min.", "r²SCAN DFPT permittivity and Born charges with their ground state (28 atoms, 24 k-points, 24-point k-mesh for the field's response in a reduced basis): 6.0 min on 16 vCPUs (AMD EPYC).", "phono3py and FourPhonon, phonon Boltzmann transport with three-phonon scattering and randomly sampled four-phonon processes, after a fit of force constants to given forces (28 atoms, 195 three-phonon q-points): 6.6 min on 16 vCPUs (Intel Xeon).", "Together these used 9.8 vCPU-hours."]}}